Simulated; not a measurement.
{"formula": "Co2GeO4", "space_group": "R-3m", "property": "shifts of the vibrations at Γ with pressure", "method": {"name": "harmonic modes at Γ, from force constants by displacements in r²SCAN+U, in cells with 2% less and more volume, with the shape and atoms relaxed, in the same magnetic order", "program": "The DFT code, with our own scripts for the modes and their slopes", "known_error": "We haven't tested a magnet's slopes against measurement, but in 14 insulators without moments, half of 62 measured slopes, all under 10 cm⁻¹ per GPa, were met within 0.4."}, "notes": ["A Grüneisen parameter is −d ln ν/d ln V, and a slope is that times the frequency over the bulk modulus, both at zero pressure and 0 K.", "In our tests, two codes' Grüneisen parameters differed by up to 0.15 for lines above 170 cm⁻¹, and mostly by up to 0.4 for those from 90 to 150, and none under 90 was compared. For a line near 90 cm⁻¹ that pressure softens fast, they were −5.9 and −4.4.", "Polar modes are taken at their transverse frequencies.", "The magnetic order lowers the symmetry, and so splits some lines. Their means are given.", "The remaining notes are on the crystal's structure and ground state.", "In our tests on oxides, the gap in r²SCAN with a U missed measured ones by 0.5 eV on average, and was about as often too wide as too narrow.", "r²SCAN+U can choose the wrong magnetic order, or give one to a crystal that really has none.", "With a U, an order of the d orbitals can distort a crystal far more than it really does."], "structure": {"cell": {"a": 5.897, "c": 14.423}, "sites": [["Co", "3a", 0, 0, 0], ["Co", "9d", 0.5, 0, 0.5], ["Ge", "6c", 0, 0, 0.3756], ["O", "6c", 0, 0, 0.2525], ["O", "18h", 0.1645, 0.8355, 0.5833]], "relaxed_in": "r²SCAN+U (U = 2.3 eV on Co)", "starting_structure": "a calculated one from the Materials Project"}, "values": {"highest_mode_slope_cm-1_per_GPa": 5.0, "highest_mode_gruneisen_parameter": 1.32, "least_gruneisen_parameter_of_modes_from_50_cm-1": 0.06, "modes": [{"frequency_cm-1": 142, "symmetry": "Eu", "allowed_in": "infrared", "gruneisen_parameter": 1.5, "slope_cm-1_per_GPa": 1.1, "kinetic_energy_and_motion": "Co 93%"}, {"frequency_cm-1": 158, "symmetry": "A1u", "allowed_in": "neither Raman nor infrared", "gruneisen_parameter": 1.2, "slope_cm-1_per_GPa": 1.0, "kinetic_energy_and_motion": "Co 92%"}, {"frequency_cm-1": 180, "symmetry": "A2u", "allowed_in": "infrared", "gruneisen_parameter": 0.06, "slope_cm-1_per_GPa": 0.1, "kinetic_energy_and_motion": "Co 67%, Ge 21%"}, {"frequency_cm-1": 185, "symmetry": "Eu", "allowed_in": "infrared", "gruneisen_parameter": 0.14, "slope_cm-1_per_GPa": 0.1, "kinetic_energy_and_motion": "Co 68%, Ge 20%"}, {"frequency_cm-1": 204, "symmetry": "Eg", "allowed_in": "Raman", "gruneisen_parameter": 1.25, "slope_cm-1_per_GPa": 1.3, "kinetic_energy_and_motion": "Ge 74%, O 26%; shifts GeO₄ groups"}, {"frequency_cm-1": 205, "symmetry": "A1g", "allowed_in": "Raman", "gruneisen_parameter": 1.27, "slope_cm-1_per_GPa": 1.3, "kinetic_energy_and_motion": "Ge 74%, O 26%; shifts GeO₄ groups"}, {"frequency_cm-1": 208, "symmetry": "Eu", "allowed_in": "infrared", "gruneisen_parameter": 1.63, "slope_cm-1_per_GPa": 1.7, "kinetic_energy_and_motion": "Co 98%"}, {"frequency_cm-1": 276, "symmetry": "A2g", "allowed_in": "neither Raman nor infrared", "gruneisen_parameter": 1.05, "slope_cm-1_per_GPa": 1.5, "kinetic_energy_and_motion": "O 100%; turns GeO₄ groups"}, {"frequency_cm-1": 289, "symmetry": "Eg", "allowed_in": "Raman", "gruneisen_parameter": 1.21, "slope_cm-1_per_GPa": 1.8, "kinetic_energy_and_motion": "O 100%; turns GeO₄ groups"}, {"frequency_cm-1": 294, "symmetry": "A2u", "allowed_in": "infrared", "gruneisen_parameter": 1.88, "slope_cm-1_per_GPa": 2.8, "kinetic_energy_and_motion": "Co 64%, O 20%, Ge 16%"}, {"frequency_cm-1": 310, "symmetry": "A2u", "allowed_in": "infrared", "gruneisen_parameter": 1.12, "slope_cm-1_per_GPa": 1.8, "kinetic_energy_and_motion": "Co 96%"}, {"frequency_cm-1": 312, "symmetry": "Eu", "allowed_in": "infrared", "gruneisen_parameter": 1.7, "slope_cm-1_per_GPa": 2.7, "kinetic_energy_and_motion": "Co 62%, Ge 21%, O 17%"}, {"frequency_cm-1": 314, "symmetry": "Eg", "allowed_in": "Raman", "gruneisen_parameter": 1.24, "slope_cm-1_per_GPa": 2.0, "kinetic_energy_and_motion": "O 100%; bends GeO₄ groups"}, {"frequency_cm-1": 384, "symmetry": "Eu", "allowed_in": "infrared", "gruneisen_parameter": 1.53, "slope_cm-1_per_GPa": 3.0, "kinetic_energy_and_motion": "O 92%; turns GeO₄ groups"}, {"frequency_cm-1": 388, "symmetry": "A1u", "allowed_in": "neither Raman nor infrared", "gruneisen_parameter": 1.51, "slope_cm-1_per_GPa": 3.0, "kinetic_energy_and_motion": "O 92%; turns GeO₄ groups"}, {"frequency_cm-1": 398, "symmetry": "A2u", "allowed_in": "infrared", "gruneisen_parameter": 1.17, "slope_cm-1_per_GPa": 2.4, "kinetic_energy_and_motion": "O 58%, Co 25%, Ge 17%; bends GeO₄ groups"}, {"frequency_cm-1": 399, "symmetry": "Eu", "allowed_in": "infrared", "gruneisen_parameter": 1.19, "slope_cm-1_per_GPa": 2.4, "kinetic_energy_and_motion": "O 62%, Co 23%; bends GeO₄ groups"}, {"frequency_cm-1": 476, "symmetry": "Eu", "allowed_in": "infrared", "gruneisen_parameter": 1.16, "slope_cm-1_per_GPa": 2.8, "kinetic_energy_and_motion": "O 98%; bends GeO₄ groups"}, {"frequency_cm-1": 476, "symmetry": "Eg", "allowed_in": "Raman", "gruneisen_parameter": 0.93, "slope_cm-1_per_GPa": 2.2, "kinetic_energy_and_motion": "O 87%; bends GeO₄ groups"}, {"frequency_cm-1": 488, "symmetry": "A1g", "allowed_in": "Raman", "gruneisen_parameter": 0.93, "slope_cm-1_per_GPa": 2.3, "kinetic_energy_and_motion": "O 88%; bends GeO₄ groups"}, {"frequency_cm-1": 642, "symmetry": "Eg", "allowed_in": "Raman", "gruneisen_parameter": 1.68, "slope_cm-1_per_GPa": 5.5, "kinetic_energy_and_motion": "O 87%; stretches Ge–O antisymmetrically"}, {"frequency_cm-1": 648, "symmetry": "Eu", "allowed_in": "infrared", "gruneisen_parameter": 1.76, "slope_cm-1_per_GPa": 5.8, "kinetic_energy_and_motion": "O 85%; stretches Ge–O antisymmetrically"}, {"frequency_cm-1": 652, "symmetry": "A2u", "allowed_in": "infrared", "gruneisen_parameter": 1.76, "slope_cm-1_per_GPa": 5.8, "kinetic_energy_and_motion": "O 84%, Ge 15%; stretches Ge–O antisymmetrically"}, {"frequency_cm-1": 653, "symmetry": "A1g", "allowed_in": "Raman", "gruneisen_parameter": 1.68, "slope_cm-1_per_GPa": 5.6, "kinetic_energy_and_motion": "O 86%; stretches Ge–O antisymmetrically"}, {"frequency_cm-1": 722, "symmetry": "A2u", "allowed_in": "infrared", "gruneisen_parameter": 1.43, "slope_cm-1_per_GPa": 5.3, "kinetic_energy_and_motion": "O 99%; stretches Ge–O symmetrically"}, {"frequency_cm-1": 744, "symmetry": "A1g", "allowed_in": "Raman", "gruneisen_parameter": 1.32, "slope_cm-1_per_GPa": 5.0, "kinetic_energy_and_motion": "O 100%; stretches Ge–O symmetrically"}], "bulk_modulus_GPa": 196, "percent_change_of_axes_for_1_percent_of_volume": {"a": 0.34, "c": 0.32}}, "measured": ["The measured highest Raman-active phonon that isn't an LO mode is 760 cm⁻¹, at 300 K, by Raman scattering, on a polycrystal (Pramanik et al., arXiv:2012.13310, 2020).", "A measured frequency includes anharmonicity, which a harmonic one leaves out, and a mode that the measurement doesn't see can lie higher.", "Measured on Co2GeO4 (Fd-3m): bulk modulus 192 GPa."], "ground_state": {"method": "r²SCAN+U", "program": "dft", "energy_above_hull_meV_per_atom": 0, "magnetic_order": "antiferromagnetic"}, "notes_on_the_results": {"notes": ["A separate calculation of its harmonic spectrum, by frozen waves, found no imaginary mode at its own wavevectors.", "The remaining notes are on the crystal's structure and ground state.", "The crystal's structure is within 0.1 Å of space group Fd-3m.", "The crystal's relaxation began in space group Fd-3m with 14 atoms in the primitive cell, and didn't keep that symmetry."]}, "run_times": {"this_property": ["r²SCAN+U relaxation in a fixed cell, 7 runs (28 atoms, 160 k-points, spin-polarised): from 39 s (1 step) to 6.0 min (4 steps) on 16 vCPUs (AMD EPYC), summing to 15 min.", "r²SCAN+U finite-difference Γ-point phonons with their ground state, 3 runs (28 atoms, 64 k-points, spin-polarised): 23 to 82 min each on 16 vCPUs (AMD EPYC), summing to 2.3 h.", "Together these used 41 vCPU-hours."]}}